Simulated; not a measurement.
{"formula": "La2Ni4Ga3Ge", "space_group": "P-4m2", "property": "orbital make-up of the electronic states", "method": {"name": "r²SCAN, with Löwdin's projections of the states", "program": "our DFT code", "known_error": "In our tests on 61 crystals, our DFT code and VASP agreed within 0.05 eV on a centre and 1 point on a share nine times in ten, but another choice of orbitals often changes a share by 10 to 60% of itself, and typically moves a centre by 0.1 eV, or by 0.3 for an early metal's d and 0.7 for a metal's p."}, "notes": ["Our DFT code projects the states on free atoms' orbitals, made orthogonal by Löwdin's method, and our own script averages over energy, so counts and shares are approximate.", "A shell's centre is the mean energy of the middle 80% of its filled states, over all its element's atoms, and its marks are the means around their 10% and 90% points. Its count includes its share of the bonds, so a formally empty shell has one too.", "Energies are from the Fermi level, and states are counted down to −12 eV, or −17 for La 5d, Ga 4s, Ga 4p, Ge 4s and Ge 4p. A shell may have gaps between its marks, so its centre is a mean and needn't be a level. Weight in a distant band can pull a mark far out, and the centre too.", "Densities of states are of both spins, and are converged to about 5%, except beside narrow peaks and in dips. Those at the Fermi level are averaged over about 0.1 eV, so beside a steep edge they take in its tail.", "The rest of the states lies in shells that aren't named, such as most elements' outer s, or in no orbital, as between the atoms. Most metals' empty p shells aren't projected on, so their neighbours' counts and shares take in part of that weight.", "The d shell of La is wide enough to take in part of the neighbours' states, so its weight in the filled states and at the Fermi level can be too high.", "The f shell of La is empty in the free atom, so its count is mixed in from other states, and its weight in the filled states and at the Fermi level depends much on the projection."], "structure": {"cell": {"a": 4.237, "c": 9.625}, "sites": [["La", "2g", 0, 0.5, 0.2482], ["Ni", "1a", 0, 0, 0], ["Ni", "1b", 0.5, 0.5, 0], ["Ni", "2g", 0, 0.5, 0.6256], ["Ga", "1c", 0.5, 0.5, 0.5], ["Ga", "2g", 0, 0.5, 0.8808], ["Ge", "1d", 0, 0, 0.5]], "relaxed_in": "r²SCAN", "starting_structure": "a calculated one from the Alexandria database"}, "values": {"filled_shells": {"La 5d": {"electrons_per_atom": 2.2, "centre_eV": -2.72, "lower_mark_eV": -7.2, "upper_mark_eV": -0.4}, "La 4f": {"electrons_per_atom": 0.2, "centre_eV": -1.71, "lower_mark_eV": -4.5, "upper_mark_eV": -0.3}, "Ni 3d": {"electrons_per_atom": 8.9, "centre_eV": -1.87, "lower_mark_eV": -3.0, "upper_mark_eV": -1.0}, "Ga 4s": {"electrons_per_atom": 1.2, "centre_eV": -6.63, "lower_mark_eV": -8.4, "upper_mark_eV": -2.7}, "Ga 4p": {"electrons_per_atom": 2.3, "centre_eV": -2.74, "lower_mark_eV": -7.6, "upper_mark_eV": -0.5}, "Ge 4s": {"electrons_per_atom": 1.4, "centre_eV": -8.75, "lower_mark_eV": -10.3, "upper_mark_eV": -4.0}, "Ge 4p": {"electrons_per_atom": 2.9, "centre_eV": -3.21, "lower_mark_eV": -7.0, "upper_mark_eV": -0.6}}, "states_at_the_fermi_level_per_eV_per_atom": 0.66, "mean_states_per_eV_per_atom_in_ranges_from_the_fermi_level": {"−1.5 to 0 eV": 0.88, "−0.3 to 0 eV": 0.66, "0 to 0.3 eV": 0.67, "0 to 1.5 eV": 0.51}, "shares_at_the_fermi_level_percent": {"Ni 3d": 34, "Ga 4p": 28, "La 5d": 22, "Ge 4p": 5, "Ga 4s": 3, "La 4f": 2, "the rest": 7}, "states_at_the_fermi_level_per_eV_per_atom_of_its_element": {"La 5d": 0.72, "La 4f": 0.079, "Ni 3d": 0.56, "Ga 4s": 0.056, "Ga 4p": 0.6, "Ge 4s": 0.019, "Ge 4p": 0.31}}, "ground_state": {"method": "r²SCAN", "program": "our DFT code", "energy_above_hull_meV_per_atom": 24, "magnetic_order": "none"}, "notes_on_the_results": {"notes": ["Within 1.5 eV of the Fermi level the density of states, per eV and atom and averaged over about 0.1 eV, is highest (2.54) at the lower end of that range. Within 1.5 eV of the Fermi level it is lowest (0.31) at the upper end of that range."]}, "run_times": {"this_property": ["Our DFT code, r²SCAN single point with density of states (10 atoms, 324 k-points, 1,792-point k-mesh for the density of states): 42 s on 16 vCPUs (AMD EPYC)."]}}